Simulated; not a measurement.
{"formula": "Sr5SiSb2", "space_group": "Pnma", "property": "electric field gradients and quadrupole couplings", "method": {"name": "r²SCAN+rVV10", "program": "dft", "known_error": "In our tests on 74 crystals, 83 quadrupole couplings of various elements lay typically 10% from the measured ones, and within 25% four times in five, though small ones can be far off."}, "notes": ["The gradients are for atoms at rest. Vzz is the tensor's principal value of largest size. A coupling is the size of eQVzz/h, for the isotope's tabulated quadrupole moment Q (Stone, IAEA, INDC(NDS)-0833, 2021). A site's number counts its element's sites in the structure's order.", "Spin–orbit coupling is left out, which can move the gradients at and beside Sb. In our tests it moved some heavy elements' by next to nothing, and Bi's in Bi₂Se₃ by over half.", "The remaining notes are on the crystal's structure and ground state.", "Without spin–orbit coupling, a narrow gap in r²SCAN+rVV10 of a compound of Sb, Te, Hg or Tl can be too wide as well as too narrow."], "caution": "Some of these results are doubtful; see the notes after them.", "structure": {"cell": {"a": 13.569, "b": 9.879, "c": 8.465}, "sites": [["Sr", "4c", 0.0002, 0.25, 0.0518], ["Sr", "4c", 0.194, 0.25, 0.6567], ["Sr", "4c", 0.2849, 0.25, 0.1792], ["Sr", "8d", 0.0835, 0.525, 0.3306], ["Si", "4c", 0.0066, 0.25, 0.4463], ["Sb", "8d", 0.1695, 0.0047, 0.9523]], "relaxed_in": "r²SCAN+rVV10", "starting_structure": "a guess, made by putting other elements into another crystal's structure, and relaxing or resizing it with learned potentials"}, "values": {"sites": {"Sr1": {"Vzz_1e21_V_per_m2": 5.83, "asymmetry": 0.04, "isotope": "87Sr", "quadrupole_coupling_size_MHz": 43.0, "highest_NQR_line_MHz": 7.16}, "Sr2": {"Vzz_1e21_V_per_m2": 1.5, "asymmetry": 0.37, "isotope": "87Sr", "quadrupole_coupling_size_MHz": 11.0, "highest_NQR_line_MHz": 1.82}, "Sr3": {"Vzz_1e21_V_per_m2": 1.79, "asymmetry": 0.73, "isotope": "87Sr", "quadrupole_coupling_size_MHz": 13.2, "highest_NQR_line_MHz": 2.1}, "Sr4": {"Vzz_1e21_V_per_m2": -4.58, "asymmetry": 0.96, "isotope": "87Sr", "quadrupole_coupling_size_MHz": 33.8, "highest_NQR_line_MHz": 5.19}, "Si": {"Vzz_1e21_V_per_m2": 2.93, "asymmetry": 0.8}, "Sb": {"Vzz_1e21_V_per_m2": 4.74, "asymmetry": 0.92, "Vzz_axis": "towards a neighbouring Sr", "isotope": "121Sb", "quadrupole_coupling_size_MHz": 62.3, "highest_NQR_line_MHz": 16.7}}}, "ground_state": {"method": "r²SCAN+rVV10", "program": "dft", "energy_above_hull_meV_per_atom": 3, "magnetic_order": "none"}, "notes_on_the_results": {"notes": ["By Löwdin's projections, Sb's p orbital along the axis of Vzz holds 1.33 electrons, and the two across it 1.36 each on average. These counts move charge from anions to cations, so they compare only between sites with like neighbours, and to about 0.03 electron. In our tests an imbalance of under 0.2 electron followed the gradient poorly.", "Where the asymmetry is near 1, Vzz's sign and axis say little."]}, "run_times": {"this_property": ["r²SCAN+rVV10 single point with electric field gradients (32 atoms, 36 k-points): 25 s on 16 vCPUs (AMD EPYC).", "r²SCAN+rVV10 single point (32 atoms, 36 k-points): 44 s on 16 vCPUs (AMD EPYC).", "Together these used 18 vCPU-minutes."]}}